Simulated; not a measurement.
{"formula": "YCr2S4", "space_group": "Imma", "property": "refractive index and optical absorption", "method": {"name": "r²SCAN by independent particles, moved to HSE06's gap, without excitons, local fields, phonons or spin–orbit coupling", "program": "dft", "known_error": "We have no test on magnets, and in our tests on 54 other crystals with direct gaps over 1.2 eV, it missed the refractive index measured below the gap by 3% on average."}, "notes": ["HSE06 can open a false gap in a magnetic chalcogenide, pnictide or intermetallic compound of V, Cr, Fe, Co or Ni that is really a metal, or make a real gap far too wide: in one of our tests three times the measured one.", "The onsets share the error of HSE06's gap. In our tests on 44 magnetic insulators of 3d metals, HSE06 missed the measured gap, mostly an edge of absorption, by 0.7 eV on average, and was usually too wide.", "The remaining notes are on the crystal's structure and ground state.", "r²SCAN can choose the wrong magnetic order, or give one to a crystal that really has none."], "caution": "Some of these results are doubtful; see the notes after them.", "structure": {"cell": {"a": 7.277, "b": 7.771, "c": 10.101}, "sites": [["Y", "4a", 0, 0, 0], ["Cr", "4b", 0, 0, 0.5], ["Cr", "4c", 0.25, 0.25, 0.25], ["S", "8h", 0, 0.0375, 0.2633], ["S", "8i", 0.2416, 0.25, 0.4929]], "relaxed_in": "r²SCAN", "starting_structure": "a calculated one from the Materials Project"}, "values": {"refractive_index_at_long_wavelengths": 2.64, "electronic_permittivity": 6.94, "refractive_index_at_589_nm": 3.21, "refractive_index_at_589_nm_by_polarisation": {"along a": 3.36, "along b": 3.45, "along c": 2.77}, "birefringence_at_long_wavelengths": 0.142, "birefringence_at_589_nm": 0.688, "abbe_number": null, "onset_of_direct_absorption_at_1_per_μm_eV": 2.03, "onset_above_band_gap_eV": 0.36, "onset_of_direct_absorption_at_10_per_μm_eV": 2.21, "direct_absorption_at_589_nm_per_μm": 4.3, "efficiency_of_an_ideal_solar_cell_0.5_μm_thick_by_direct_absorption_percent": 17.8}, "ground_state": {"method": "r²SCAN", "program": "dft", "energy_above_hull_meV_per_atom": 54, "magnetic_order": "antiferromagnetic"}, "notes_on_the_results": {"notes": ["Every transition is moved up by 1.42 eV, which makes the least direct gap 1.96 eV, as in HSE06. The band gap in HSE06 is 1.67 eV, and without phonons nothing is absorbed between the two.", "The transition across r²SCAN's least direct gap is forbidden or nearly so: its Kane energy 2|p|²/m is under 0.01 eV. The first transition at that point whose mean Kane energy is 1 eV or more lies 1.99 eV higher.", "Some polarisation reaches 1 per μm at 2.01 eV, and at 2.37 eV all of them do, a spread of 0.36 eV. By axis, it is first reached at 2.01 eV along a, 2.02 eV along b and 2.37 eV along c.", "Up to 9 eV, the mean ε₂, smoothed by 0.1 eV, has peaks of 3.5 at 2.4 eV and 9.1 at 5.5 eV.", "Light of 589 nm lies above the direct gap, so the index there is the real part of a complex one, which we haven't tested and which can change fast with the wavelength. The mean index doesn't rise from 656 nm to 486, where it is 2.94 and 2.51, so it has no Abbe number.", "Sunlight (AM1.5G) offers 23.4 mA/cm² above the band gap of 1.67 eV, of which a film 500 nm thick on a mirror, with no reflection at its front, absorbs 14.2 by direct transitions. With only the radiative loss of a perfect absorber with that gap, a film's efficiency would be 17.8%. That is as uncertain as the absorption near the edge.", "The shift exceeds the gap that it corrects, so the strength of the absorption near the edge is uncertain. Where that absorption is strong, the index is uncertain too, even at long wavelengths. In a magnet one shift for all transitions is crude, and those within an ion's own shell, which colour many such crystals, are missing. Its magnetic order, with its orbitals, has less symmetry than the given structure, and so adds to any difference between polarisations. Domains, or warmth, would average that part out.", "The remaining notes are on the crystal's structure and ground state.", "In its magnetic order, a distortion shifts atoms by up to 0.04 Å, which is averaged out in the structure that is given.", "Without a U, the gap in r²SCAN of a compound with moments on an open d shell can be several times too narrow."]}, "run_times": {"this_property": ["HSE06 single point with band energies (28 atoms, 18 k-points, bands at 7 k-points, spin-polarised): 65 s on 32 vCPUs (Intel Xeon).", "r²SCAN single point with independent-particle optics (28 atoms, 192 k-points, 295 bands, k·p interpolation between the k-points, spin-polarised): 7.8 min on 16 vCPUs (Intel Xeon).", "r²SCAN single point with independent-particle optics (28 atoms, 192 k-points, 1 k-point for the optics, 100 empty bands, spin-polarised): 5.0 min on 16 vCPUs (Intel Xeon).", "Together these used 4.0 vCPU-hours."]}}